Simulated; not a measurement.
{"formula": "Ti3MnB4", "space_group": "Pmmm", "property": "relaxed structure and formation energy", "method": {"name": "r²SCAN", "program": "dft", "known_error": "On magnetic metals in our tests, it missed measured formation enthalpies by 0.08 eV per atom and volumes by 2% on average. Its competing phases and elements may have used any of our builds. Put on one zero, their energies agreed within 0.13 meV per atom in nine of ten, but about one magnetic run in fifty ended in another state."}, "notes": ["A learned potential took the relaxation's first steps, and DFT finished it. No distortion of lower symmetry was looked for, except any that an order of spins or orbitals brings, so the crystal may be unstable against one.", "The hull is built from a list of measured and predicted phases of these elements, in the same method. Most of those were relaxed by a learned potential and then loosely by DFT, which in a few left the potential's cell as it was.", "In our tests the cohesive energies of 22 transition metals missed by 0.4 eV per atom on average, and a compound carries its elements' errors in proportion.", "The states at the Fermi level are averaged over about 0.1 eV.", "A label such as Ti1 counts that element's sites, in the structure's order.", "Our list of phases has no other structure of this formula, so none was compared.", "r²SCAN can give a metal moments that are too large, or that the real one lacks, and can choose the wrong order."], "caution": "Some of these results are doubtful; see the notes after them.", "values": {"formation_energy_eV_per_atom": -0.869, "energy_above_hull_meV_per_atom": 17, "cohesive_energy_eV_per_atom": 6.12, "band_gap_eV": 0.0, "states_at_fermi_level_per_eV_per_atom": 0.25, "unenhanced_sommerfeld_coefficient_mJ_per_K2_per_mol_of_atoms": 0.6, "density_g_per_cm3": 5.16, "volume_Å3_per_atom": 9.73, "magnetic_order": "antiferromagnetic", "kind_of_order_is_decided_in_this_method": false, "net_moment_μB_per_formula_unit": 0.0, "dimensions_of_bonding": 3, "is_polar": false, "nearest_neighbours_Å": {"B–B": 1.76, "Mn–B": 2.29, "Ti–B": 2.34}, "neighbours": {"Ti1": "12 B (8 at 2.36 and 4 at 2.39 Å) and 8 Ti (6 at 3.02 and 2 at 3.16 Å)", "Ti2": "6 B (4 at 2.34 and 2 at 2.35 Å), 4 Mn at 2.63 Å and 7 Ti (1 at 2.93, 4 at 3.02 and 2 at 3.16 Å)", "Mn": "2 B at 2.29 Å (180° apart), 8 Ti at 2.63 Å and 2 Mn at 3.02 Å", "B1": "2 B at 1.76 Å (118° apart), 1 Mn at 2.29 Å and 6 Ti (4 at 2.34 and 2 at 2.39 Å)", "B2": "3 B at 1.76 Å and 6 Ti (2 at 2.35 and 4 at 2.36 Å)"}, "lowest_mixture_of_other_formulas": [{"formula": "Ti2MnB2", "space_group": "P4/mbm", "share_of_atoms": 0.625, "formation_energy_eV_per_atom": -0.748, "structure_is_by_analogy": true}, {"formula": "TiB2", "space_group": "P6/mmm", "share_of_atoms": 0.375, "formation_energy_eV_per_atom": -1.115, "structure_is_from": "the Materials Project"}], "energy_above_that_mixture_meV_per_atom": 17}, "structure": {"cell": {"a": 3.017, "b": 3.164, "c": 8.154}, "sites": [["Ti", "1a", 0, 0, 0], ["Ti", "2s", 0.5, 0, 0.3203], ["Mn", "1g", 0, 0.5, 0.5], ["B", "2r", 0, 0.5, 0.2193], ["B", "2t", 0.5, 0.5, 0.1076]], "relaxed_in": "r²SCAN", "before_relaxation": {"source": "a calculated one, made by putting other elements into a structure from the Materials Project or the Crystallography Open Database and relaxing it with the learned potential PET-OMat", "space_group": "Pmmm", "cell": {"a": 3.028, "b": 3.183, "c": 8.138}, "sites": [["Ti", "1a", 0, 0, 0], ["Ti", "2s", 0.5, 0, 0.3211], ["Mn", "1g", 0, 0.5, 0.5], ["B", "2r", 0, 0.5, 0.2205], ["B", "2t", 0.5, 0.5, 0.108]]}}, "notes_on_the_results": {"notes": ["The formation energy is relative to ω-Ti (lower in r²SCAN than its usual form), antiferromagnetic δ-Mn (lower in r²SCAN than its usual form) and α-rhombohedral B.", "The magnetic order is undecided, since the lowest states are too close to rank with confidence.", "Its electrons could fill whole bands, but these overlap the next by at least 1.63 eV."]}, "run_times": {"relaxation_and_ground_state": ["r²SCAN single point, 12 runs: from 4 s (8 atoms, 560 k-points, light settings) to 2.0 min (32 atoms, 160 k-points, spin-polarised, light settings) on 4 vCPUs, summing to 6.7 min.", "r²SCAN single point, 5 runs (spin-polarised): from 6 s (8 atoms, 1,170 k-points) to 24 s (32 atoms, 160 k-points, light settings) on 16 vCPUs (AMD EPYC), summing to 61 s.", "r²SCAN relaxation, 3 runs (8 atoms, spin-polarised): from 7 s (486 k-points, 6 steps) to 22 s (432 k-points, 14 steps) on 16 vCPUs (AMD EPYC), summing to 44 s.", "r²SCAN relaxation (8 atoms, 486 k-points, 6 steps): 9 s on 4 vCPUs (Intel Xeon 6975P-C).", "r²SCAN relaxation (8 atoms, 1,170 k-points, spin-polarised, 4 steps): 4 s on one H100 GPU.", "r²SCAN single point, 5 runs (spin-polarised, light settings): from 19 s (16 atoms, 300 k-points) to 1.9 min (16 atoms, 288 k-points) on 16 vCPUs (AMD EPYC), summing to 4.6 min.", "r²SCAN single point, 7 runs (spin-polarised, light settings): from 23 s (8 atoms, 486 k-points) to 4.6 min (16 atoms, 280 k-points) on 4 vCPUs, summing to 12 min.", "r²SCAN relaxation (16 atoms, 216 k-points, spin-polarised, 14 steps): 73 s on 16 vCPUs (AMD EPYC).", "r²SCAN relaxation (16 atoms, 216 k-points, spin-polarised, 14 steps): 14 min on 4 vCPUs (Intel Xeon 6975P-C).", "r²SCAN single point with band energies (16 atoms, 576 k-points, bands at 276 k-points, spin-polarised): 4 s on one H100 GPU.", "Together these used 4.2 vCPU-hours and 8 s of an H100."]}}